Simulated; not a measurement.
{"formula": "Ba5Ge2Bi", "space_group": "I4/mcm", "property": "orbital make-up of the electronic states", "method": {"name": "r²SCAN, with Löwdin's projections of the states", "program": "our DFT code", "known_error": "In our tests on 61 crystals, our DFT code and VASP agreed within 0.05 eV on a centre and 1 point on a share nine times in ten, but another choice of orbitals often changes a share by 10 to 60% of itself, and typically moves a centre by 0.1 eV, or by 0.3 for an early metal's d and 0.7 for a metal's p."}, "notes": ["Our DFT code projects the states on free atoms' orbitals, made orthogonal by Löwdin's method, and our own script averages over energy, so counts and shares are approximate.", "A shell's centre is the mean energy of the middle 80% of its filled states, over all its element's atoms, and its marks are the means around their 10% and 90% points. Its count includes its share of the bonds, so a formally empty shell has one too.", "Energies are from the valence-band top, and states are counted down to −17 eV. A shell may have gaps between its marks, so its centre is a mean and needn't be a level. Weight in a distant band can pull a mark far out, and the centre too.", "The shares of the highest filled and the lowest empty state are means over any states that are degenerate with them. Those within 0.3 eV can differ, since a flatter band nearby can outweigh that state.", "The rest of the states lies in shells that aren't named, such as most elements' outer s, or in no orbital, as between the atoms. Most metals' empty p shells aren't projected on, so their neighbours' counts and shares take in part of that weight.", "The empty d shell of Ba is projected on for the shares, and not for the counts.", "The d shell of Ba is wide enough to take in part of the neighbours' states, so its weight in the filled states can be too high.", "These states are calculated without spin–orbit coupling, which would split Ba 5p and Bi 6p.", "The remaining notes are on the crystal's structure and ground state.", "Without spin–orbit coupling, the gap in r²SCAN of a compound of Pb, Bi or Po can be far wider than the real one, as it is in PbTe and Bi₂Te₃.", "r²SCAN can choose the wrong magnetic order, or give one to a crystal that really has none."], "caution": "The crystal's structure or ground state is in some doubt; see the notes after the results.", "values": {"filled_shells": {"Ba 5p": {"electrons_per_atom": 6.0, "centre_eV": -14.33, "lower_mark_eV": -14.9, "upper_mark_eV": -14.1}, "Ge 4s": {"electrons_per_atom": 1.7, "centre_eV": -7.55, "lower_mark_eV": -8.5, "upper_mark_eV": -6.2}, "Ge 4p": {"electrons_per_atom": 4.0, "centre_eV": -1.36, "lower_mark_eV": -3.9, "upper_mark_eV": -0.6}, "Bi 6s": {"electrons_per_atom": 1.9, "centre_eV": -10.41, "lower_mark_eV": -10.5, "upper_mark_eV": -10.3}, "Bi 6p": {"electrons_per_atom": 4.9, "centre_eV": -1.96, "lower_mark_eV": -2.5, "upper_mark_eV": -1.3}}, "shares_within_0.3_eV_of_the_valence_band_top_percent": {"Ba 5d": 53, "Ge 4p": 22, "Bi 6p": 4, "Ge 4s": 2, "the rest": 18}, "shares_within_0.3_eV_of_the_conduction_band_bottom_percent": {"Ba 5d": 77, "Ge 4p": 8, "Bi 6p": 1, "Ge 4s": 1, "the rest": 13}, "shares_of_the_highest_filled_state_percent": {"Ba 5d": 62, "Ge 4p": 10, "Bi 6p": 8, "Ge 4s": 2, "the rest": 18}, "shares_of_the_lowest_empty_state_percent": {"Ba 5d": 85, "Ge 4p": 3, "Ge 4s": 1, "the rest": 11}}, "structure": {"cell": {"a": 8.871, "c": 16.354}, "sites": [["Ba", "4c", 0, 0, 0], ["Ba", "16l", 0.1716, 0.6716, 0.1393], ["Ge", "8h", 0.3907, 0.8907, 0], ["Bi", "4a", 0, 0, 0.25]], "relaxed_in": "r²SCAN", "starting_structure": "a calculated one from the Alexandria database"}, "ground_state": {"method": "r²SCAN", "program": "our DFT code", "energy_above_hull_meV_per_atom": 5, "magnetic_order": "antiferromagnetic"}, "notes_on_the_results": {"notes": ["The highest energy at which Ba 5p holds most of the states is −14.02 eV, and the next band begins 3.50 eV above that.", "The remaining notes are on the crystal's structure and ground state.", "Each spin is spread over several atoms or lies between them. The spin density's absolute value adds up to 0.93 μB per formula unit, and the moments within atomic spheres, without their signs, to 0.20. The state that counts as parallel spins has a net moment of 1.00 μB per formula unit.", "The ground state's band edges weren't searched for again with spin–orbit coupling, so its gap with that may be too wide."]}, "run_times": {"this_property": ["Our DFT code, r²SCAN single point with density of states, 2 runs (32 atoms, 48 k-points, 196-point k-mesh for the density of states, spin-polarised): 4.0 to 7.2 min each on 16 vCPUs (Intel Xeon).", "Of these, the runs added for the analysis of the shells (methods run: r²SCAN) used 63 vCPU-minutes.", "A calculation may also rest on runs that weren't added for it."]}}